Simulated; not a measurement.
{"formula": "K2CuCdF6", "space_group": "P4/mmm", "property": "refractive index and optical absorption", "method": {"name": "r²SCAN by independent particles, moved to HSE06's gap, without excitons, local fields, phonons or spin–orbit coupling", "program": "dft", "known_error": "We have no test on magnets, and in our tests on 54 other crystals with direct gaps over 1.2 eV, it missed the refractive index measured below the gap by 3% on average."}, "notes": ["The onsets share the error of HSE06's gap. In our tests on 44 magnetic insulators of 3d metals, HSE06 missed the measured gap, mostly an edge of absorption, by 0.7 eV on average, and was usually too wide.", "The remaining notes are on the crystal's structure and ground state.", "r²SCAN can choose the wrong magnetic order, or give one to a crystal that really has none."], "caution": "Some of these results are doubtful; see the notes after them.", "structure": {"cell": {"a": 5.825, "c": 4.385}, "sites": [["K", "2e", 0, 0.5, 0.5], ["Cu", "1a", 0, 0, 0], ["Cd", "1c", 0.5, 0.5, 0], ["F", "1b", 0, 0, 0.5], ["F", "1d", 0.5, 0.5, 0.5], ["F", "4j", 0.2348, 0.2348, 0]], "relaxed_in": "r²SCAN", "starting_structure": "a calculated one, made by putting other elements into a structure from the Materials Project or the Crystallography Open Database and relaxing it with the learned potential PET-OMat"}, "values": {"refractive_index_at_long_wavelengths": 1.47, "electronic_permittivity": 2.15, "refractive_index_at_589_nm": 1.48, "refractive_index_at_589_nm_by_polarisation": {"across c": 1.49, "along c": 1.45}, "birefringence_at_long_wavelengths": 0.039, "birefringence_at_589_nm": 0.044, "abbe_number": 70, "onset_of_direct_absorption_at_1_per_μm_eV": 3.91, "onset_above_band_gap_eV": 0.15, "onset_of_direct_absorption_at_10_per_μm_eV": 5.86, "direct_absorption_at_589_nm_per_μm": 0, "efficiency_of_an_ideal_solar_cell_0.5_μm_thick_by_direct_absorption_percent": 0.1}, "ground_state": {"method": "r²SCAN", "program": "dft", "energy_above_hull_meV_per_atom": 38, "magnetic_order": "antiferromagnetic"}, "notes_on_the_results": {"notes": ["Every transition is moved up by 3.17 eV, which makes the least direct gap 3.91 eV, as in HSE06. The band gap in HSE06 is 3.76 eV, and without phonons nothing is absorbed between the two.", "The transition across r²SCAN's least direct gap is forbidden or nearly so: its Kane energy 2|p|²/m is under 0.01 eV. No transition at that point up to 3.0 eV higher has a mean Kane energy of 1 eV.", "Some polarisation reaches 1 per μm at 3.91 eV, but from 4.01 to 5.74 eV none does, and only at 5.77 eV do they all. By axis, it is first reached at 3.91 eV across c and 5.77 eV along c. In between, the strongest absorption falls back to 0.00 per μm, at 4.38 eV.", "Up to 11 eV, the mean ε₂, smoothed by 0.1 eV, has peaks of 0.78 at 5.9 eV, 0.80 at 7.6 eV, 0.53 at 8.4 eV and 1.1 at 9.7 eV.", "The shift exceeds the gap that it corrects, so the strength of the absorption near the edge is uncertain. Where that absorption is strong, the index is uncertain too, even at long wavelengths. In a magnet one shift for all transitions is crude, and those within an ion's own shell, which colour many such crystals, are missing.", "A weaker band lies below the main absorption, and the onset at 1 per μm may be either's.", "The remaining notes are on the crystal's structure and ground state.", "Without a U, the gap in r²SCAN of a compound with moments on an open d shell can be several times too narrow."]}, "run_times": {"this_property": ["HSE06 single point with band energies (20 atoms, 3×3×3 k-mesh, bands at 6 k-points, spin-polarised): 52 s on 16 vCPUs (Intel Xeon).", "r²SCAN single point with independent-particle optics (20 atoms, 288 k-points, 144-point k-mesh for the optics, 162 bands, k·p interpolation between the k-points, spin-polarised): 1.8 min on 16 vCPUs (Intel Xeon).", "r²SCAN single point with independent-particle optics (20 atoms, 288 k-points, 1 k-point for the optics, 27 empty bands, spin-polarised): 28 s on 16 vCPUs (Intel Xeon).", "Together these used 51 vCPU-minutes."]}}